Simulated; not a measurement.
{"formula": "Al5As3S3", "space_group": "Pmm2", "property": "Raman spectrum", "method": {"name": "harmonic modes at Γ, from force constants, Born charges and Raman tensors by perturbation theory in r²SCAN, with Placzek's formula for a powder's areas at 532 nm and 300 K, off resonance", "program": "The DFT code, with our own scripts for the modes, their symmetries and their areas", "known_error": "In our tests on 40 insulators, half of 110 measured Raman lines were met within 1.4%, and nine in ten within 7%; the line of largest area was the one that is measured strongest in 8 of 10 crystals (whose spectra we took from memory), and no efficiency was set against a measured one."}, "notes": ["Strongest means of largest area. Widths aren't calculated, and a narrow line may stand taller.", "Only a few kinds of bond are examined in naming a mode's motion, so it may also stretch others.", "Stability away from Γ wasn't calculated.", "The remaining notes are on the crystal's structure and ground state.", "The gap in r²SCAN is typically 20 to 30% too narrow, by our tests."], "caution": "Some of these results are doubtful; see the notes after them.", "structure": {"cell": {"a": 3.878, "b": 11.617, "c": 5.583}, "sites": [["Al", "1a", 0, 0, 0], ["Al", "2g", 0, 0.3462, 0.0311], ["Al", "2h", 0.5, 0.1755, 0.5045], ["As", "1c", 0.5, 0, 0.2621], ["As", "2g", 0, 0.178, 0.7641], ["S", "1b", 0, 0.5, 0.8066], ["S", "2h", 0.5, 0.3367, 0.2687]], "relaxed_in": "r²SCAN", "starting_structure": "a calculated one, made by putting other elements into a structure from the Materials Project or the Crystallography Open Database and relaxing it with the learned potential PET-OMat"}, "values": {"lines_allowed_by_symmetry": 30, "strongest_line_cm-1": 141, "strongest_line_percent_of_area": 52, "strongest_line_efficiency_1e-9_per_cm_per_sr": 810, "total_efficiency_1e-9_per_cm_per_sr": 1600, "lines": [{"frequency_cm-1": 64, "symmetry": "A2", "area_percent_of_strongest": 1, "kinetic_energy_and_motion": "As 48%, Al 32%, S 20%"}, {"frequency_cm-1": 81, "symmetry": "B1", "area_percent_of_strongest": 3, "kinetic_energy_and_motion": "S 62%, As 25%"}, {"frequency_cm-1": 85, "symmetry": "B2", "area_percent_of_strongest": 8, "kinetic_energy_and_motion": "As 38%, S 31%, Al 31%"}, {"frequency_cm-1": 100, "symmetry": "B1", "area_percent_of_strongest": 1, "kinetic_energy_and_motion": "As 55%, S 25%, Al 20%"}, {"frequency_cm-1": 122, "symmetry": "A1", "area_percent_of_strongest": 5, "kinetic_energy_and_motion": "As 35%, S 33%, Al 32%"}, {"frequency_cm-1": 123, "symmetry": "B1", "area_percent_of_strongest": "<1", "kinetic_energy_and_motion": "Al 41%, S 40%, As 19%"}, {"frequency_cm-1": 123, "symmetry": "B2", "area_percent_of_strongest": "<1", "kinetic_energy_and_motion": "As 56%, Al 32%"}, {"frequency_cm-1": 125, "symmetry": "A2", "area_percent_of_strongest": 2, "kinetic_energy_and_motion": "Al 44%, S 29%, As 27%"}, {"frequency_cm-1": 141, "symmetry": "A1", "area_percent_of_strongest": 100, "kinetic_energy_and_motion": "S 44%, As 35%, Al 21%"}, {"frequency_cm-1": 170, "symmetry": "B2", "area_percent_of_strongest": 4, "kinetic_energy_and_motion": "S 39%, As 33%, Al 27%"}, {"frequency_cm-1": 183, "symmetry": "A1", "area_percent_of_strongest": 9, "kinetic_energy_and_motion": "S 47%, As 36%, Al 17%"}, {"frequency_cm-1": 184, "symmetry": "B2", "area_percent_of_strongest": 1, "kinetic_energy_and_motion": "S 50%, As 32%, Al 18%"}, {"frequency_cm-1": 202, "symmetry": "A1", "area_percent_of_strongest": 6, "kinetic_energy_and_motion": "As 73%, S 21%"}, {"frequency_cm-1": 267, "symmetry": "A1", "area_percent_of_strongest": 4, "kinetic_energy_and_motion": "S 46%, As 29%, Al 25%"}, {"frequency_cm-1": 271, "symmetry": "B2", "area_percent_of_strongest": "<1", "kinetic_energy_and_motion": "As 38%, S 35%, Al 27%"}, {"frequency_cm-1": 333, "symmetry": "B1", "area_percent_of_strongest": "<1", "kinetic_energy_and_motion": "S 48%, Al 48%; stretches Al–S"}, {"frequency_cm-1": 334, "symmetry": "A2", "area_percent_of_strongest": "<1", "kinetic_energy_and_motion": "Al 50%, S 46%; stretches Al–S"}, {"frequency_cm-1": 345, "symmetry": "B2", "area_percent_of_strongest": "<1", "kinetic_energy_and_motion": "Al 78%, As 18%"}, {"frequency_cm-1": 350, "symmetry": "B1", "area_percent_of_strongest": "<1", "kinetic_energy_and_motion": "Al 74%, As 24%"}, {"frequency_cm-1": 359, "symmetry": "B2", "area_percent_of_strongest": 2, "kinetic_energy_and_motion": "Al 68%, S 19%"}, {"frequency_cm-1": 360, "symmetry": "A1", "area_percent_of_strongest": 7, "kinetic_energy_and_motion": "Al 72%, As 27%"}, {"frequency_cm-1": 368, "symmetry": "A2", "area_percent_of_strongest": "<1", "kinetic_energy_and_motion": "Al 74%, As 21%"}, {"frequency_cm-1": 372, "symmetry": "A1", "area_percent_of_strongest": 3, "kinetic_energy_and_motion": "Al 68%, S 20%"}, {"frequency_cm-1": 373, "symmetry": "B1", "area_percent_of_strongest": 3, "kinetic_energy_and_motion": "Al 73%, As 23%"}, {"frequency_cm-1": 381, "symmetry": "B2", "area_percent_of_strongest": 3, "kinetic_energy_and_motion": "Al 78%, As 21%"}, {"frequency_cm-1": 382, "symmetry": "A1", "area_percent_of_strongest": "<1", "kinetic_energy_and_motion": "Al 92%"}, {"frequency_cm-1": 411, "symmetry": "B2", "area_percent_of_strongest": 1, "kinetic_energy_and_motion": "Al 58%, S 41%; stretches Al–S"}, {"frequency_cm-1": 434, "symmetry": "A1", "area_percent_of_strongest": 6, "kinetic_energy_and_motion": "Al 65%, S 34%; stretches Al–S"}, {"frequency_cm-1": 501, "symmetry": "A1", "area_percent_of_strongest": 20, "kinetic_energy_and_motion": "Al 73%, S 27%; stretches Al–S"}, {"frequency_cm-1": 519, "symmetry": "B2", "area_percent_of_strongest": "<1", "kinetic_energy_and_motion": "Al 53%, S 46%; stretches Al–S"}], "optical_modes_by_where_symmetry_allows_them": {"Raman": "4A2", "Raman and infrared": "10A1 + 6B1 + 10B2"}, "mean_electronic_permittivity": 6.05}, "ground_state": {"method": "r²SCAN", "program": "dft", "energy_above_hull_meV_per_atom": 25, "magnetic_order": "none"}, "notes_on_the_results": {"notes": ["In the vibration at 141 cm⁻¹, with the largest move of an atom taken as 0.1 Å, the first-order changes of length include 0.00 to +0.04 Å for Al–As (2.42 to 2.46 Å long, and changing most at 2.45).", "For the three strongest lines, the sites with at least 15% of the kinetic energy are: S2 (37%) and As2 (35%) in the A1 line at 141 cm⁻¹; Al2 (71%) and S1 (22%) in the A1 line at 501 cm⁻¹; S2 (40%) and As2 (34%) in the A1 line at 183 cm⁻¹. An element's sites are numbered in the structure's order.", "With a least direct gap of only 1.97 eV in r²SCAN, the Raman strengths are rough, and in our test a gap of 1.2 eV gave ZnO the wrong strongest line. They grow fast as a gap narrows, so any error in the gap shows in them, and a laser of 2.33 eV that is near the real gap, or above it, gives other strengths, by resonance.", "Polar modes are given at their transverse frequencies, with only the Raman area that is scattered within about 15 cm⁻¹ of those. Their longitudinal and oblique waves scatter at other frequencies, up to 551 cm⁻¹, and are left out of the lines, the total and the shares."]}, "run_times": {"this_property": ["r²SCAN DFPT Γ-point phonons, permittivity and Born charges with their ground state (11 atoms, 64 k-points, further k-points of its own for the field's response): 47 s on 16 vCPUs (AMD EPYC).", "r²SCAN DFPT Raman tensors and χ⁽²⁾ with their ground state (11 atoms, 48 k-points, 432-point k-mesh for the density and further k-points of its own for the field's response): 3.0 min on 16 vCPUs (AMD EPYC).", "Together these used 60 vCPU-minutes."]}}